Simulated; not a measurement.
{"formula": "Sc6AuIn3", "space_group": "P2_1/m", "property": "Bader charges", "method": {"name": "r²SCAN, with Bader's analysis of the density", "program": "our DFT code", "known_error": "In our tests on over 100 crystals, our DFT code's and VASP's mean charges of an element differed by 0.01 e in the median, and by about 0.3 e at most, in perchlorates, where our DFT code's match a calculation with all the electrons."}, "notes": ["Sites are numbered by element in the order of the structure's list, and are given only where an element's atoms differ by 0.05 e or more.", "A Bader charge is not an oxidation state: in a salt it's usually smaller, and in an alloy it also counts how the atoms share the space.", "Our own script averages the atoms' charges, and gives any maximum of the density on a bond between two like atoms of a non-metal or metalloid to those atoms.", "Electrons between the atoms, as in an electride, count as an atom's unless the density has a maximum there.", "The values leave out spin–orbit coupling.", "The remaining notes are on the crystal's structure and ground state.", "r²SCAN can give a metal moments that are too large, or that the real one lacks, and can choose the wrong order."], "values": {"mean_charges_e": {"Sc": 1.31, "Au": -2.7, "In": -1.72}, "charges_of_unlike_sites_e": {"Sc1": 1.27, "Sc2": 1.46, "Sc3": 1.11, "Sc4": 1.29, "Sc5": 1.41, "Sc6": 1.33, "In1": -1.4, "In2": -2.21, "In3": -1.56}, "mean_basin_volumes_Å3": {"Sc": 13.8, "Au": 36.4, "In": 34.6}}, "structure": {"cell": {"a": 8.567, "b": 4.96, "c": 10.981, "beta": 107.14}, "sites": [["Sc", "2e", 0.0389, 0.25, 0.4162], ["Sc", "2e", 0.2852, 0.25, 0.0063], ["Sc", "2e", 0.3604, 0.25, 0.3234], ["Sc", "2e", 0.4017, 0.25, 0.6137], ["Sc", "2e", 0.6529, 0.25, 0.1926], ["Sc", "2e", 0.8292, 0.25, 0.8318], ["Au", "2e", 0.5308, 0.25, 0.8665], ["In", "2e", 0.1236, 0.25, 0.7196], ["In", "2e", 0.7256, 0.25, 0.5322], ["In", "2e", 0.9752, 0.25, 0.1183]], "relaxed_in": "r²SCAN", "starting_structure": "a calculated one from the Alexandria database"}, "ground_state": {"method": "r²SCAN", "program": "our DFT code", "energy_above_hull_meV_per_atom": 63, "magnetic_order": "antiferromagnetic"}, "run_times": {"this_property": ["Our DFT code, r²SCAN single point with Bader charges (40 atoms, 100 k-points, spin-polarised): 2.1 min on 16 vCPUs (AMD EPYC)."]}}